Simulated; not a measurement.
{"formula": "Bi25FeO39", "space_group": "R3", "property": "electric field gradients and quadrupole couplings", "method": {"name": "r²SCAN+U (U = 2.5 eV on Fe)", "program": "dft", "known_error": "In our tests on 74 crystals, none a known magnet or with a U, 83 quadrupole couplings lay typically 10% from the measured ones, but small ones can be far off, and in four salts with nearly degenerate d orbitals Fe's Mössbauer splittings were mostly 1.6 to 3 times too large."}, "notes": ["The gradients are for atoms at rest. Vzz is the tensor's principal value of largest size. A coupling is the size of eQVzz/h, for the isotope's tabulated quadrupole moment Q (Stone, IAEA, INDC(NDS)-0833, 2021, and for Bi arXiv:2503.19488). A site's number counts its element's sites in the structure's order. The gradients are calculated with harder PAW data than usual, which can change the gradients at elements other than Bi by about a tenth.", "Spin–orbit coupling is left out, which can move the gradients at and beside Bi. In our tests it moved some heavy elements' by next to nothing, and Bi's in Bi₂Se₃ by over half.", "The gradients are those of the magnetic state, whose order, uneven filling of the orbitals or slight distortion can give a site a gradient or an asymmetry that the structure's symmetry forbids. Where it makes a site's atoms differ, the largest is given. An NQR line leaves out the hyperfine field of that order, which would split it.", "The remaining notes are on the crystal's structure and ground state.", "In our tests on oxides, the gap in r²SCAN with a U missed measured ones by 0.5 eV on average, and was about as often too wide as too narrow.", "With spin–orbit coupling a gap in r²SCAN+U is usually too narrow, so it needn't be nearer the real one than the gap without.", "r²SCAN+U can choose the wrong magnetic order, or give one to a crystal that really has none."], "caution": "Some of these results are doubtful; see the notes after them.", "values": {"sites": {"Bi1": {"Vzz_1e21_V_per_m2": -52.2, "asymmetry": 0.0, "Vzz_axis": "along c", "isotope": "209Bi", "quadrupole_coupling_size_MHz": 532, "highest_NQR_line_MHz": 88.7}, "Bi2": {"Vzz_1e21_V_per_m2": -71.7, "asymmetry": 0.12, "Vzz_axis": "at 17° to its shortest bond (to O)", "isotope": "209Bi", "quadrupole_coupling_size_MHz": 732, "highest_NQR_line_MHz": 122}, "Bi3": {"Vzz_1e21_V_per_m2": -61.7, "asymmetry": 0.21, "Vzz_axis": "at 16° to its shortest bond (to O)", "isotope": "209Bi", "quadrupole_coupling_size_MHz": 629, "highest_NQR_line_MHz": 104}, "Bi4": {"Vzz_1e21_V_per_m2": -57.0, "asymmetry": 0.41, "Vzz_axis": "at 29° to its shortest bond (to O)", "isotope": "209Bi", "quadrupole_coupling_size_MHz": 582, "highest_NQR_line_MHz": 95.6}, "Bi5": {"Vzz_1e21_V_per_m2": -62.8, "asymmetry": 0.39, "Vzz_axis": "at 24° to its shortest bond (to O)", "isotope": "209Bi", "quadrupole_coupling_size_MHz": 641, "highest_NQR_line_MHz": 105}, "Bi6": {"Vzz_1e21_V_per_m2": -67.9, "asymmetry": 0.16, "Vzz_axis": "at 18° to its shortest bond (to O)", "isotope": "209Bi", "quadrupole_coupling_size_MHz": 693, "highest_NQR_line_MHz": 115}, "Bi7": {"Vzz_1e21_V_per_m2": -49.5, "asymmetry": 0.21, "Vzz_axis": "at 23° to its shortest bond (to O)", "isotope": "209Bi", "quadrupole_coupling_size_MHz": 505, "highest_NQR_line_MHz": 83.9}, "Bi8": {"Vzz_1e21_V_per_m2": -65.6, "asymmetry": 0.66, "Vzz_axis": "at 36° to its shortest bond (to O)", "isotope": "209Bi", "quadrupole_coupling_size_MHz": 669, "highest_NQR_line_MHz": 107}, "Bi9": {"Vzz_1e21_V_per_m2": -61.3, "asymmetry": 0.06, "Vzz_axis": "at 20° to its shortest bond (to O)", "isotope": "209Bi", "quadrupole_coupling_size_MHz": 626, "highest_NQR_line_MHz": 104}, "Fe": {"Vzz_1e21_V_per_m2": -2.8, "asymmetry": 0.0}, "O1": {"Vzz_1e21_V_per_m2": -6.65, "asymmetry": 0.0, "isotope": "17O", "quadrupole_coupling_size_MHz": 4.12, "highest_NQR_line_MHz": 1.24}, "O2": {"Vzz_1e21_V_per_m2": 0.82, "asymmetry": 0.0, "isotope": "17O", "quadrupole_coupling_size_MHz": 0.507, "highest_NQR_line_MHz": 0.152}, "O3": {"Vzz_1e21_V_per_m2": -6.19, "asymmetry": 0.0, "isotope": "17O", "quadrupole_coupling_size_MHz": 3.83, "highest_NQR_line_MHz": 1.15}, "O4": {"Vzz_1e21_V_per_m2": 7.64, "asymmetry": 0.74, "isotope": "17O", "quadrupole_coupling_size_MHz": 4.73, "highest_NQR_line_MHz": 1.31}, "O5": {"Vzz_1e21_V_per_m2": 6.69, "asymmetry": 0.77, "isotope": "17O", "quadrupole_coupling_size_MHz": 4.14, "highest_NQR_line_MHz": 1.14}, "O6": {"Vzz_1e21_V_per_m2": 6.16, "asymmetry": 0.72, "isotope": "17O", "quadrupole_coupling_size_MHz": 3.81, "highest_NQR_line_MHz": 1.06}, "O7": {"Vzz_1e21_V_per_m2": 6.07, "asymmetry": 0.89, "isotope": "17O", "quadrupole_coupling_size_MHz": 3.75, "highest_NQR_line_MHz": 1.01}, "O8": {"Vzz_1e21_V_per_m2": 6.36, "asymmetry": 0.67, "isotope": "17O", "quadrupole_coupling_size_MHz": 3.94, "highest_NQR_line_MHz": 1.1}, "O9": {"Vzz_1e21_V_per_m2": 6.29, "asymmetry": 0.67, "isotope": "17O", "quadrupole_coupling_size_MHz": 3.9, "highest_NQR_line_MHz": 1.09}, "O10": {"Vzz_1e21_V_per_m2": 6.83, "asymmetry": 0.34, "isotope": "17O", "quadrupole_coupling_size_MHz": 4.23, "highest_NQR_line_MHz": 1.24}, "O11": {"Vzz_1e21_V_per_m2": -2.19, "asymmetry": 0.57, "isotope": "17O", "quadrupole_coupling_size_MHz": 1.35, "highest_NQR_line_MHz": 0.384}, "O12": {"Vzz_1e21_V_per_m2": 5.76, "asymmetry": 0.85, "isotope": "17O", "quadrupole_coupling_size_MHz": 3.56, "highest_NQR_line_MHz": 0.966}, "O13": {"Vzz_1e21_V_per_m2": 6.02, "asymmetry": 0.67, "isotope": "17O", "quadrupole_coupling_size_MHz": 3.72, "highest_NQR_line_MHz": 1.04}, "O14": {"Vzz_1e21_V_per_m2": -6.4, "asymmetry": 0.25, "isotope": "17O", "quadrupole_coupling_size_MHz": 3.96, "highest_NQR_line_MHz": 1.17}, "O15": {"Vzz_1e21_V_per_m2": -5.75, "asymmetry": 0.4, "isotope": "17O", "quadrupole_coupling_size_MHz": 3.56, "highest_NQR_line_MHz": 1.04}}}, "structure": {"cell": {"a": 14.561, "c": 17.54}, "sites": [["Bi", "3a", 0, 0, 0], ["Bi", "9b", 0.0084, 0.8551, 0.1896], ["Bi", "9b", 0.0155, 0.8599, 0.6834], ["Bi", "9b", 0.038, 0.7694, 0.4642], ["Bi", "9b", 0.0394, 0.768, 0.9648], ["Bi", "9b", 0.1174, 0.3996, 0.7286], ["Bi", "9b", 0.1194, 0.3915, 0.2329], ["Bi", "9b", 0.1655, 0.4795, 0.5186], ["Bi", "9b", 0.1743, 0.0192, 0.3621], ["Fe", "3a", 0, 0, 0.5227], ["O", "3a", 0, 0, 0.215], ["O", "3a", 0, 0, 0.4151], ["O", "3a", 0, 0, 0.7155], ["O", "9b", 0.007, 0.3867, 0.1555], ["O", "9b", 0.0384, 0.6926, 0.7293], ["O", "9b", 0.0409, 0.6936, 0.2299], ["O", "9b", 0.0482, 0.2172, 0.7246], ["O", "9b", 0.0494, 0.3319, 0.9863], ["O", "9b", 0.0491, 0.2131, 0.2226], ["O", "9b", 0.0657, 0.1417, 0.06], ["O", "9b", 0.0576, 0.1389, 0.5645], ["O", "9b", 0.174, 0.7078, 0.9776], ["O", "9b", 0.1744, 0.7141, 0.4743], ["O", "9b", 0.2049, 0.4099, 0.1251], ["O", "9b", 0.2095, 0.7895, 0.6258]], "relaxed_in": "r²SCAN+U (U = 2.5 eV on Fe)", "starting_structure": "a calculated one from the Materials Project"}, "ground_state": {"method": "r²SCAN+U", "program": "dft", "energy_above_hull_meV_per_atom": 7, "magnetic_order": "ferromagnetic", "kind_of_order_is_decided_in_this_method": false}, "notes_on_the_results": {"notes": ["By Löwdin's projections, Bi2's p orbital along the axis of Vzz holds 0.69 electrons, and the two across it 0.53 each on average; Bi6's p orbital along the axis of Vzz holds 0.68 electrons, and the two across it 0.53 each on average; Bi8's p orbital along the axis of Vzz holds 0.75 electrons, and the two across it 0.55 each on average. These counts move charge from anions to cations, so they compare only between sites with like neighbours, and to about 0.03 electron. In our tests such counts followed large changes of a gradient, but not always those of about 10%.", "Where the asymmetry is near 1, Vzz's sign and axis say little.", "The remaining notes are on the crystal's structure and ground state.", "The magnetic order is undecided, since the lowest states are too close to rank with confidence. The spins lie 10.2 Å or more apart and hardly couple, so they would be paramagnetic at all but the lowest temperatures.", "The ground state's band edges weren't searched for again with spin–orbit coupling, so its gap with that may be too wide."]}, "run_times": {"this_property": ["r²SCAN+U single point with electric field gradients (65 atoms, 54 k-points, spin-polarised, 800 eV cutoff): 6.3 min on 32 vCPUs (AMD EPYC).", "r²SCAN+U single point (65 atoms, 54 k-points, spin-polarised): 5.5 min on 16 vCPUs (AMD EPYC).", "Together these used 4.8 vCPU-hours."]}}